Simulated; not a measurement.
{"material": "amorphous SiO₂/largely crystalline HfO₂ with an oxide layer of 75% Al and 25% Lu", "family": "dipole layers between amorphous silica and largely crystalline hafnia", "design": {"dopant": "Al", "codopant": "Lu", "share": 25}, "added_cations_1e14_per_cm2": {"Al": 5.44, "Lu": 1.81}, "method": "Learned potentials made this structure. NEP89 quenched the two films, and PET-MAD relaxed them, and then, with every mass set to 25 u, melted the middle of the stack at 5000 K, held it at 3200 K for 4.5 ps, cooled it to 1400 K in 9 ps and then to 100 K, and relaxed it. r²SCAN at 500 eV (PAW, Γ point, dipole correction) then relaxed it for up to 12 steps, towards 0.12 eV/Å. Atoms tagged 0 stayed where the potentials put them, and those tagged 2 moved as one body. The undoped stacks' and crystalline oxides' values were calculated beforehand in the DFT code, with the same PAW files. A threshold shift is the vacuum step of a blank, which is the same stack with a layer of HfO₂, less this stack's.", "check_against_measurements": "This method missed its check: for six elements, differences between mean shifts were 0.32 V off, where 0.25 was allowed and predicting no change gives 0.44. That supports a large change's direction, and not its size. The other quantities are unchecked. Measured with Al alone, in other stacks: +40 mV for each 10¹⁴/cm² (Suarez-Segovia et al., IEEE Electron Device Letters), and +0.12 V for 0.56 nm of its oxide (Zheng et al., IEEE Transactions on Electron Devices, 2022). No measured shift was compared for Lu.", "limits": "There is no silicon channel, gate metal or fixed charge, and the layer was put at the interface by hand. The potentials have no explicit long-range electrostatics. PET-MAD's energies favour large dipoles more than r²SCAN's do, so it probably exaggerates differences between layers. The slab's free faces can set its gap. The melt's height is fixed by an assumed volume for each oxide, which the added thickness mostly repeats.", "note": "This is one small glass. Its step scatters from glass to glass by 0.6 to 1.2 V, depending on the layer, so only the mean of many is a prediction. A state's shares are as the DFT code divides it among the atoms, and another division would give other shares.", "zero_of_the_shifts": "The blank only adds HfO₂ to HfO₂, which should shift nothing, yet its vacuum step lies 0.26 ± 0.05 V from that of the stack with no layer, for an unknown cause. So the zero of these shifts is unsure by about that much, and those from the blank were mostly more negative than the measured ones. This layer's mean shift is negative from the blank and positive from the stack with no layer, so the calculation doesn't show which way it moves a threshold.", "threshold_shift_of_all_cells_V": {"mean": -0.041, "standard_error": 0.077, "cells": 127, "mean_from_the_stack_with_no_layer": 0.223}, "r2SCAN": {"vacuum_step_hafnia_less_silica_eV": -1.496, "slab_gap_eV": 3.518, "highest_filled_state_shares": {"O": 0.91, "Si": 0.04, "Hf": 0.0, "Al": 0.0, "Lu": 0.05}, "lowest_empty_state_shares": {"O": 0.46, "Si": 0.0, "Hf": 0.53, "Al": 0.01, "Lu": 0.0}, "threshold_shift_V": -0.448, "largest_force_left_eV_per_angstrom": 0.098, "dopants": {"Al": {"effective_coordination_number": 3.78, "oxygen_bond_angstrom": 1.767, "share_of_its_oxygens_on_Si": 0.57, "share_of_its_oxygens_on_Hf": 0.43}, "Lu": {"effective_coordination_number": 4.6, "oxygen_bond_angstrom": 2.181, "share_of_its_oxygens_on_Si": 0.78, "share_of_its_oxygens_on_Hf": 0.22}}, "Si_O_Si_bridges": 40, "oxygens_on_one_Si": 16, "O_O_bonds": 0}, "structure_from_the_learned_potentials": {"cell_angstrom": [10.5, 10.5, 29.0], "elements": "O O O O O Si Si O Si Si Si Si O O O O O O Si O O O Si O Si Si O Si Si O O O O O O Si O O O O Si O O O O Si Si Si O O O Si Si Si O O O O O O O Si O O O Si O O Si Si O O Hf Hf O Hf Hf O Hf O O O O O Hf O O O O Hf O O Hf Hf Hf Hf Hf O Hf O O Hf Hf O O O O O O O O Hf O O Hf O Hf O O O O O Hf O O Hf O O O O O Hf O O O O Hf O Hf O O O Hf O Al O O Al O O O O O Al Lu O O Al Al O Al O O Lu", "tags": "11100010101011010011110001001100010111001110101101010011110111000111000021212112221112111112212111112221211122222222222121111112212221112112122211111111111111111111", "positions_angstrom": [[7.918, 1.756, 11.301], [10.309, 8.393, 8.655], [8.581, 0.134, 13.347], [3.056, 2.138, 5.44], [9.836, 2.84, 7.733], [6.588, 8.017, 8.69], [7.309, 5.321, 12.855], [6.633, 6.939, 7.486], [2.867, 8.228, 9.531], [5.746, 5.693, 6.998], [4.868, 3.819, 13.326], [9.728, 3.36, 6.178], [9.189, 9.949, 10.692], [1.986, 9.039, 13.145], [7.892, 8.933, 8.535], [2.489, 1.089, 11.059], [4.562, 0.267, 6.607], [6.863, 2.815, 7.673], [7.818, 6.531, 10.943], [1.276, 3.53, 11.538], [5.746, 2.65, 12.634], [6.66, 7.288, 10.113], [1.737, 2.535, 6.274], [1.404, 1.349, 7.35], [3.181, 6.99, 6.853], [0.098, 7.005, 9.446], [0.522, 5.616, 8.682], [4.098, 9.515, 7.474], [9.006, 0.66, 11.834], [3.524, 8.361, 11.014], [2.936, 9.624, 8.626], [5.341, 8.984, 8.363], [10.031, 4.957, 6.304], [10.471, 1.293, 12.193], [1.696, 6.51, 6.452], [1.166, 1.932, 11.218], [2.896, 0.938, 13.653], [5.509, 9.142, 16.298], [3.284, 7.019, 8.488], [5.412, 4.876, 8.359], [2.007, 10.283, 14.258], [0.396, 1.84, 9.802], [7.443, 4.962, 11.231], [1.871, 3.975, 7.042], [1.778, 6.058, 12.436], [6.883, 3.196, 6.078], [8.325, 3.693, 15.145], [2.001, 4.464, 12.649], [3.531, 8.483, 6.351], [1.561, 3.976, 14.102], [0.426, 2.668, 5.318], [4.307, 8.927, 15.215], [5.512, 3.273, 8.473], [0.095, 1.511, 8.305], [9.319, 6.722, 10.372], [7.393, 9.26, 18.007], [1.43, 7.621, 10.271], [8.35, 4.491, 13.721], [6.562, 4.777, 5.949], [5.675, 0.44, 11.216], [7.7, 6.915, 12.536], [9.229, 9.565, 9.096], [9.449, 0.382, 8.208], [4.343, 6.039, 6.273], [8.344, 2.953, 5.47], [6.275, 1.902, 11.246], [5.708, 2.794, 9.992], [5.821, 5.142, 13.446], [0.892, 5.282, 7.144], [4.426, 1.811, 6.231], [4.299, 2.592, 7.654], [5.72, 2.302, 5.383], [7.402, 1.726, 23.252], [0.408, 2.543, 19.441], [2.149, 0.582, 23.671], [0.56, 8.292, 19.519], [3.901, 1.733, 23.252], [3.837, 7.388, 15.114], [9.084, 0.068, 17.992], [2.146, 5.836, 23.679], [0.398, 2.986, 21.673], [9.149, 8.276, 23.621], [5.49, 1.513, 19.579], [2.155, 6.97, 19.718], [3.949, 2.74, 19.538], [5.654, 0.582, 23.675], [5.607, 6.896, 19.761], [2.612, 5.043, 16.429], [2.29, 1.604, 19.19], [7.371, 2.498, 19.59], [9.179, 1.486, 19.783], [0.396, 5.511, 21.865], [3.896, 6.986, 23.249], [2.007, 0.449, 17.364], [9.149, 9.644, 22.143], [5.76, 5.334, 18.51], [7.253, 8.114, 19.564], [9.23, 4.108, 20.014], [9.188, 5.024, 18.22], [0.055, 6.532, 18.454], [9.146, 5.834, 23.682], [0.398, 1.729, 23.252], [5.65, 9.647, 22.146], [2.276, 4.166, 19.879], [5.648, 5.838, 23.679], [4.582, 3.702, 17.794], [7.418, 1.259, 18.019], [0.641, 0.167, 14.99], [7.401, 0.261, 21.854], [5.648, 3.024, 23.626], [9.15, 3.021, 23.635], [2.148, 9.65, 22.143], [2.146, 8.277, 23.615], [0.398, 8.237, 21.662], [7.399, 6.983, 23.251], [0.398, 0.264, 21.857], [9.148, 4.393, 22.16], [7.408, 2.984, 21.673], [5.645, 8.278, 23.621], [3.842, 6.541, 18.007], [3.9, 8.238, 21.663], [3.703, 9.75, 18.18], [1.911, 5.474, 18.371], [2.143, 9.405, 20.11], [2.362, 2.091, 16.414], [5.684, 0.009, 17.934], [0.163, 1.368, 17.786], [7.404, 8.233, 21.665], [3.898, 5.51, 21.866], [2.876, 9.729, 15.608], [3.902, 0.264, 21.859], [5.649, 4.398, 22.157], [2.151, 3.024, 23.627], [5.661, 9.376, 19.955], [9.413, 2.544, 15.107], [5.762, 5.73, 16.434], [0.397, 6.985, 23.249], [7.352, 4.007, 18.278], [3.822, 8.203, 19.513], [9.148, 0.577, 23.673], [9.15, 9.094, 19.9], [7.401, 5.51, 21.865], [2.146, 4.397, 22.156], [3.901, 2.986, 21.67], [2.16, 7.671, 12.08], [8.627, 10.471, 15.998], [4.282, 3.51, 14.87], [4.02, 6.145, 16.253], [5.564, 4.098, 20.112], [7.654, 6.55, 18.131], [3.607, 4.208, 12.434], [0.498, 9.415, 17.88], [6.863, 3.178, 15.527], [2.49, 3.508, 15.451], [3.887, 10.413, 12.073], [5.028, 1.279, 16.645], [0.424, 4.009, 18.0], [9.554, 0.848, 14.773], [5.323, 2.913, 16.262], [7.754, 7.582, 15.178], [7.413, 6.371, 16.255], [8.638, 4.991, 16.195], [5.023, 9.436, 13.849], [7.16, 9.413, 14.716]]}, "structure_after_r2SCAN": {"cell_angstrom": [10.5, 10.5, 29.0], "elements": "O O O O O Si Si O Si Si Si Si O O O O O O Si O O O Si O Si Si O Si Si O O O O O O Si O O O O Si O O O O Si Si Si O O O Si Si Si O O O O O O O Si O O O Si O O Si Si O O Hf Hf O Hf Hf O Hf O O O O O Hf O O O O Hf O O Hf Hf Hf Hf Hf O Hf O O Hf Hf O O O O O O O O Hf O O Hf O Hf O O O O O Hf O O Hf O O O O O Hf O O O O Hf O Hf O O O Hf O Al O O Al O O O O O Al Lu O O Al Al O Al O O Lu", "tags": "11100010101011010011110001001100010111001110101101010011110111000111000021212112221112111112212111112221211122222222222121111112212221112112122211111111111111111111", "positions_angstrom": [[8.045, 1.607, 11.261], [10.331, 8.347, 8.589], [8.747, -0.148, 13.255], [3.056, 2.138, 5.44], [9.836, 2.84, 7.733], [6.588, 8.017, 8.69], [7.45, 5.164, 12.849], [6.633, 6.939, 7.486], [2.87, 8.221, 9.511], [5.746, 5.693, 6.998], [5.057, 3.57, 13.307], [9.728, 3.36, 6.178], [9.296, 9.82, 10.644], [2.174, 8.783, 13.098], [7.892, 8.933, 8.535], [2.549, 0.786, 11.014], [4.562, 0.267, 6.607], [6.863, 2.815, 7.673], [7.842, 6.492, 10.951], [1.494, 3.302, 11.516], [5.914, 2.412, 12.585], [6.697, 7.269, 10.119], [1.737, 2.535, 6.274], [1.404, 1.349, 7.35], [3.181, 6.99, 6.853], [0.109, 7.0, 9.446], [0.522, 5.616, 8.682], [4.098, 9.515, 7.474], [9.13, 0.505, 11.788], [3.627, 8.208, 10.941], [2.936, 9.624, 8.626], [5.341, 8.984, 8.363], [10.031, 4.957, 6.304], [10.592, 1.118, 12.167], [1.696, 6.51, 6.452], [1.289, 1.726, 11.183], [3.14, 0.68, 13.616], [5.842, 8.78, 16.097], [3.284, 7.019, 8.488], [5.412, 4.876, 8.359], [2.259, 10.006, 14.202], [0.463, 1.769, 9.796], [7.547, 4.903, 11.207], [1.871, 3.975, 7.042], [1.98, 5.829, 12.34], [6.883, 3.196, 6.078], [8.497, 3.332, 15.021], [2.206, 4.242, 12.619], [3.531, 8.483, 6.351], [1.782, 3.744, 14.076], [0.426, 2.668, 5.318], [4.575, 8.55, 15.088], [5.512, 3.273, 8.473], [0.095, 1.511, 8.305], [9.344, 6.738, 10.395], [7.692, 8.734, 17.916], [1.443, 7.609, 10.278], [8.486, 4.253, 13.653], [6.562, 4.777, 5.949], [5.797, 0.314, 10.993], [7.738, 6.81, 12.571], [9.263, 9.527, 9.042], [9.449, 0.382, 8.208], [4.343, 6.039, 6.273], [8.344, 2.953, 5.47], [6.404, 1.771, 11.14], [5.789, 2.764, 9.981], [5.981, 4.909, 13.458], [0.892, 5.282, 7.144], [4.426, 1.811, 6.231], [4.299, 2.592, 7.654], [5.72, 2.302, 5.383], [7.727, 1.132, 23.182], [0.707, 2.015, 19.359], [2.474, -0.011, 23.601], [0.874, 7.775, 19.434], [4.227, 1.139, 23.181], [4.098, 7.011, 15.104], [9.388, -0.456, 17.874], [2.471, 5.242, 23.609], [0.724, 2.392, 21.603], [9.474, 7.682, 23.55], [5.804, 0.982, 19.499], [2.461, 6.446, 19.673], [4.274, 2.21, 19.458], [5.979, -0.011, 23.604], [5.937, 6.368, 19.716], [2.888, 4.647, 16.388], [2.605, 1.083, 19.088], [7.69, 1.961, 19.507], [9.493, 0.929, 19.688], [0.722, 4.918, 21.794], [4.222, 6.392, 23.179], [2.312, 0.015, 17.27], [9.475, 9.05, 22.072], [6.079, 4.825, 18.46], [7.571, 7.602, 19.493], [9.557, 3.541, 19.93], [9.512, 4.494, 18.136], [0.358, 6.005, 18.416], [9.472, 5.24, 23.612], [0.724, 1.135, 23.182], [5.976, 9.054, 22.076], [2.584, 3.616, 19.827], [5.974, 5.245, 23.608], [4.856, 3.254, 17.734], [7.729, 0.747, 17.922], [0.884, -0.144, 14.924], [7.727, -0.333, 21.784], [5.974, 2.431, 23.556], [9.475, 2.427, 23.564], [2.474, 9.056, 22.073], [2.471, 7.684, 23.545], [0.723, 7.644, 21.592], [7.725, 6.39, 23.181], [0.723, -0.329, 21.786], [9.474, 3.8, 22.089], [7.734, 2.39, 21.603], [5.97, 7.685, 23.551], [4.151, 6.068, 17.982], [4.225, 7.644, 21.593], [4.03, 9.212, 18.082], [2.224, 4.959, 18.339], [2.467, 8.87, 20.038], [2.613, 1.699, 16.335], [5.984, -0.495, 17.84], [0.45, 0.878, 17.678], [7.729, 7.639, 21.594], [4.223, 4.917, 21.796], [3.167, 9.39, 15.499], [4.228, -0.33, 21.788], [5.974, 3.805, 22.086], [2.476, 2.43, 23.556], [5.979, 8.849, 19.88], [9.576, 2.176, 14.932], [6.055, 5.338, 16.405], [0.722, 6.392, 23.178], [7.668, 3.494, 18.221], [4.138, 7.682, 19.441], [9.473, -0.016, 23.602], [9.466, 8.549, 19.834], [7.726, 4.916, 21.795], [2.471, 3.803, 22.085], [4.226, 2.392, 21.599], [2.31, 7.455, 12.008], [8.898, 9.992, 15.872], [4.494, 3.155, 14.823], [4.31, 5.747, 16.222], [5.879, 3.551, 20.042], [7.985, 6.037, 18.102], [3.81, 3.988, 12.415], [0.829, 8.929, 17.811], [7.045, 2.797, 15.424], [2.697, 3.136, 15.388], [4.093, 10.206, 11.991], [5.24, 0.849, 16.661], [0.741, 3.494, 17.92], [9.766, 0.476, 14.687], [5.524, 2.464, 16.182], [8.123, 7.117, 15.164], [7.716, 5.938, 16.252], [8.898, 4.532, 16.135], [5.228, 9.032, 13.679], [7.464, 8.886, 14.524]]}, "run_times": ["melt and quench of 2 cells with the learned potential PET-MAD, 64 runs (164 atoms): 2,126 to 6,002 s each on 4 vCPUs (AMD EPYC, Intel Xeon).", "r²SCAN relaxation, 128 runs (164 atoms): 113 to 1,000 s each on 16 vCPUs (AMD EPYC, Intel Xeon).", "HSE06 single point, 4 runs (164 atoms): 379 to 558 s each on 16 vCPUs (AMD EPYC)."]}